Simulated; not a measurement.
{"formula": "ScHf2Si2", "space_group": "P4/mbm", "property": "a calculation that gave no result", "of": {"calculation": "magnetocrystalline anisotropy", "settings": {"functional": "r2SCAN", "self-consistent": false}}, "method": {"name": "magnetocrystalline anisotropy, for the crystal as relaxed in r²SCAN", "program": "dft"}, "caution": "The crystal's structure or ground state is in some doubt; see the notes after the results.", "structure": {"cell": {"a": 7.018, "c": 3.695}, "sites": [["Sc", "2a", 0, 0, 0], ["Hf", "4h", 0.1709, 0.6709, 0.5], ["Si", "4g", 0.3759, 0.8759, 0]], "relaxed_in": "r²SCAN", "starting_structure": "a calculated one from the Alexandria database"}, "ground_state": {"method": "r²SCAN", "program": "dft", "energy_above_hull_meV_per_atom": 54, "magnetic_order": "ferromagnetic", "kind_of_order_is_decided_in_this_method": false}, "notes_on_the_results": {"notes": ["The anisotropy is not settled, since the spins' response to spin–orbit coupling could not be solved.", "The remaining notes are on the crystal's structure and ground state.", "The magnetic order is undecided, since a rougher run with opposed spins, which are slight within the atomic spheres, ended near or below parallel spins and wasn't followed up. DFT often gives a metal weak moments that the real one lacks, so this one's may not be real."]}, "run_times": {"this_calculation": ["r²SCAN single point with force-theorem magnetic anisotropy, stopped by an error (10 atoms, 250 k-points, spin-polarised): 55 s on 16 vCPUs (Intel Xeon)."]}}